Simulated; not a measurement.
{"formula": "AgAlS2", "space_group": "I-42d", "property": "relaxed structure and ground state", "method": {"name": "r²SCANh", "program": "dft", "in_general": "The crystal is relaxed with density functional theory in a plane-wave PAW code, using r²SCANh, a hybrid of r²SCAN with a tenth of exact exchange, with spin. DFT starts from a learned potential's guess (PET-MAD or PET-OMat) where that lies near the starting structure, and from the starting structure too where the guess goes far. A few collinear magnetic orders are tried wherever a moment survives, and the relaxation keeps the starting symmetry unless such an order lowers it. All this is at 0 K, for perfectly ordered crystals, without zero-point energy, spin–orbit coupling, a Hubbard U or long-range dispersion forces. Here r²SCAN relaxes each crystal first and searches its magnetic orders. r²SCANh then relaxes it again on a coarser k-mesh, and its energy is corrected to the usual mesh by the change that r²SCAN shows between the two. That leaves an error of about 2 meV per atom in an insulator, and up to 20 in a metal. Where both functionals give a crystal no moments and a gap of over 0.15 eV, and r²SCAN shows that the coarser mesh displaces its structure, that is corrected in the same way."}, "structure": {"cell": {"a": 5.732, "c": 10.334}, "sites": [["Ag", "4a", 0, 0, 0], ["Al", "4b", 0, 0, 0.5], ["S", "8d", 0.2963, 0.25, 0.125]], "relaxed_in": "r²SCANh", "starting_structure": "a measured one from the Crystallography Open Database", "before_relaxation": {"space_group": "I-42d", "cell": {"a": 5.695, "c": 10.26}, "sites": [["Ag", "4a", 0, 0, 0], ["Al", "4b", 0, 0, 0.5], ["S", "8d", 0.3, 0.25, 0.125]]}}, "values": {"volume_Å3_per_atom": 21.22, "density_g_per_cm3": 3.89, "formation_energy_eV_per_atom": -0.953, "band_gap_eV": 3.18, "least_direct_gap_eV": 3.21, "magnetic_order": "none"}, "measured": ["Measured at an unlisted temperature: a = 5.695 Å and c = 10.260 Å (Hahn et al., Zeitschrift für anorganische und allgemeine Chemie, 1953; COD 1509153). The relaxed volume is 2.0% larger. In the measured cell, the relaxed fractional coordinates put every atom within 0.03 Å of its measured place."], "notes_on_the_results": {"notes": ["Relaxed AgAlS₂: space group I-42d, 8 atoms in the primitive cell, 21.22 Å³ per atom, 3.89 g/cm³", "Neighbours: Ag has 4 S at 2.57 Å [AgS₄ tetrahedron, angles 105 to 120°]. Al has 4 S at 2.26 Å [AlS₄ tetrahedron]. S has 2 Al at 2.26 Å (118° apart) and 2 Ag at 2.57 Å. The shortest Ag–Ag distance is 3.86 Å, Ag–Al 3.86 Å and Al–Al 3.86 Å.", "Formation energy: −0.953 eV per atom, from fcc Ag (space group Fm-3m), fcc Al (space group Fm-3m) and orthorhombic S₈ (space group Fddd).", "Magnetism: no moments.", "r²SCAN had relaxed the crystal to 21.24 Å³ per atom.", "Band gap (r²SCANh): 3.18 eV, indirect, from a point near k = (0.57, 0, 0) to Γ. The least direct gap is 3.21 eV, at Γ. On this structure r²SCAN's gap is 2.52 eV, and its least direct gap is 2.54 eV. Here k is in the reciprocal axes of the conventional cell."]}, "run_times": {"this_calculation": ["r²SCAN single point, 4 runs (8 atoms): from 5 s to 7 s (both of those: 245 k-points) on 4 vCPUs, summing to 23 s.", "r²SCAN relaxation (8 atoms, 75 k-points, 4 steps): 5 s on 4 vCPUs (AMD EPYC).", "r²SCANh relaxation (8 atoms, 32 k-points, 3 steps): 25 s on 16 vCPUs (Intel Xeon).", "r²SCAN single point with band energies, 2 runs (8 atoms, 75 k-points): 7 s (bands at 39 k-points) and 10 s (bands at 30 k-points) on 4 vCPUs (Intel Xeon).", "r²SCANh single point with band energies (8 atoms, 75 k-points, bands at 2 k-points): 14 s on 16 vCPUs (AMD EPYC).", "Together these used 13 vCPU-minutes."]}}